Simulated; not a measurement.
{"formula": "UO", "space_group": "R-3m", "property": "relaxed structure and ground state", "method": {"name": "r²SCAN+D4", "program": "dft", "in_general": "The crystal is relaxed with density functional theory in a plane-wave PAW code, using r²SCAN+D4, with spin. That is r²SCAN, a meta-GGA functional, with the D4 correction for dispersion forces. DFT starts from a learned potential's guess (PET-MAD or PET-OMat) where that lies near the starting structure, and from the starting structure too where the guess goes far. A few collinear magnetic orders are tried wherever a moment survives, and the relaxation keeps the starting symmetry unless such an order lowers it. All this is at 0 K, for perfectly ordered crystals, without zero-point energy, spin–orbit coupling or a Hubbard U. D4 adds an attraction between pairs of atoms, whose strength goes by their elements, their numbers of neighbours and their estimated charges, and a term for triples. For many elements the pairs' strength can change abruptly with the number of neighbours, which put steps of up to 40 meV per atom in the energies of their measured crystals as we scaled the cells. Such steps turned up with Be, Na, Mg, K, Ca, Cr, Mn, Fe, Co, Ni, Rb, Sr, Tc, Ru, Pd, In, Sn, Cs, Ba, Eu, Re, Os, Tl and Pb, though seldom with some of them. Smaller ones, of up to about 7 meV per atom, also turned up with some of the other elements, most often Mo and W.", "caveats": ["The moments on uranium are the spins alone, without the orbital moment, which opposes the spin and is usually as large or larger. The real moments on uranium, and their order, may be quite different, and in many such metals they vanish.", "Spin–orbit coupling, which is left out, splits the 5f bands of uranium, and DFT can miss strong correlation in them, so the real states at the Fermi level may be quite different.", "In our tests, r²SCAN's volumes for metals with moments on uranium ran from 4% too small to 7% too large.", "The ground state's runs didn't search the filling of the open d or f shell, so a state of lower energy, perhaps with a gap, may have been missed.", "Rock-salt UO is known only with some C or N in place of O. This is the ideal pure compound."]}, "notes": ["The moments on uranium are the spins alone, without the orbital moment, which opposes the spin and is usually as large or larger. The real moments on uranium, and their order, may be quite different, and in many such metals they vanish.", "Uranium has no stable isotope, so this crystal is radioactive."], "caution": "Some of these results are doubtful; see the notes after them.", "values": {"volume_Å3_per_atom": 14.37, "density_g_per_cm3": 14.68, "formation_energy_eV_per_atom": -2.59, "band_gap_eV": 0.0, "magnetic_order": "ferromagnetic", "net_spin_moment_μB_per_formula_unit": 2.14, "largest_atomic_spin_moment_μB": 1.68}, "structure": {"cell": {"a": 3.263, "c": 9.347}, "sites": [["U", "3a", 0, 0, 0], ["O", "3b", 0, 0, 0.5]], "relaxed_in": "r²SCAN+D4", "starting_structure": "a calculated one from the Materials Project", "before_relaxation": {"space_group": "Fm-3m", "cell": {"a": 4.863}, "sites": [["U", "4a", 0, 0, 0], ["O", "4b", 0.5, 0.5, 0.5]]}}, "notes_on_the_results": {"notes": ["Relaxed UO: space group R-3m, 2 atoms in the primitive cell, 14.37 Å³ per atom, 14.68 g/cm³", "The crystal began in space group Fm-3m with 2 atoms in the primitive cell, and lost some of that symmetry.", "Neighbours: U has 6 O at 2.44 Å and 6 U at 3.26 Å [UO₆ octahedron, angles 84 to 96°]. O has 6 U at 2.44 Å.", "Formation energy: −2.590 eV per atom, from α-U (space group Cmcm) and O₂ molecules.", "A partly filled 5f shell has several states in r²SCAN, and a calculation can end in one that is up to 0.1 eV per atom above the lowest, with another gap and another ranking of the magnetic orders. In our tests, r²SCAN's volumes for metals with moments on uranium ran from 4% too small to 7% too large. An order of the 5f electrons can distort a crystal far more here than it really does: in our tests in r²SCAN it strained a cubic one by 3.5%, where at most 0.07% has been measured.", "Magnetism: ferromagnetic, with a net moment of 2.14 μB per formula unit (μ₀M = 0.867 T). The pairs that O bridges at over 140° are U–O–U at 4.89 Å (180°). The moments within atomic spheres, whose radii are about 0.4 of each atom's shortest bond and so grow with it, are U 1.68, O −0.03 μB.", "This is the lowest state found from 21 collinear starts. On one structure close to the final one, rougher runs with fewer k-points give the states these energies in meV per U, by the share of U–U pairs that are opposed: parallel, 0; none at 3.26 Å, half at 3.64 Å and half at 4.89 Å, +18.3; none at 3.26 Å, all at 3.64 Å and all at 4.89 Å, +36; 2/3 at 3.26 Å, 1/3 at 3.64 Å and all at 4.89 Å, +135. One opposed order ends in a cell of another shape, which differs from this one by a strain of up to 14%, and lies 34 meV per U above this state. That isn't a coupling of the spins, and isn't counted as one. The list leaves out further states, from +179 up.", "The starting symmetry leaves electrons in a partly filled degenerate level, so strains that split it were tried too, and led to this state.", "Parallel spins gain 94 meV per U on leaving the crystal's symmetry, under which the electrons share a degenerate level's orbitals equally. That comes from filling some of those orbitals rather than others, together with the distortion, and mostly from the filling if the atoms hardly move.", "Spin–orbit coupling, which is left out here, splits an f shell's levels by itself, so the real crystal may have no such gain and no such distortion.", "Band gap (r²SCAN+D4): none, so it is a metal. The density of states at the Fermi level, averaged over about 0.1 eV, is 0.63 per eV per atom. Its spin polarisation is 48%, in favour of the majority spin. Spin–orbit coupling, which is left out, splits the 5f bands of uranium, and DFT can miss strong correlation in them, so the real states at the Fermi level may be quite different."], "on_the_method": {"caveats": ["An order of the 5f electrons can distort a crystal far more here than it really does: in our tests in r²SCAN it strained a cubic one by 3.5%, where at most 0.07% has been measured."]}}, "run_times": {"this_calculation": ["The learned potential PET-OMat, first guess at the structure, which DFT may not use (2 atoms): 12 s on 4 vCPUs (AMD EPYC).", "r²SCAN+D4 single point, 28 runs: from 2 s (2 atoms, 7×7×7 k-mesh, spin-polarised) to 25 s (8 atoms, 216 k-points, spin-polarised, light settings) on 4 vCPUs, summing to 4.7 min.", "r²SCAN+D4 single point, 2 runs (spin-polarised): 18 s (4 atoms, 4,000 k-points) and 32 s (8 atoms, 2,000 k-points) on 16 vCPUs (Intel Xeon).", "r²SCAN+D4 relaxation, 5 runs (spin-polarised): from 19 s (2 atoms, 15×15×15 k-mesh, 5 steps) to 2.0 min (2 atoms, 15×15×15 k-mesh, 12 steps) on 4 vCPUs, summing to 4.8 min.", "r²SCAN+D4 relaxation, 9 runs (spin-polarised): from 34 s (8 atoms, 400 k-points, 6 steps) to 4.0 min (4 atoms, 3,600 k-points, 9 steps) on 16 vCPUs, summing to 14 min.", "r²SCAN+D4 single point with band energies (2 atoms, 20×20×20 k-mesh, bands at 781 k-points, spin-polarised): 39 s on 4 vCPUs (Intel Xeon).", "Together these used 4.6 vCPU-hours."]}}